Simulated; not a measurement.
{"formula": "Rb2CoF4", "space_group": "I4/mmm", "property": "magnetic ordering temperature, exchange couplings and magnons", "method": {"name": "r²SCAN+U (U = 2.3 eV on Co) fit to collinear orders' energies, with a classical Monte Carlo", "program": "The DFT code and UppASD 6.0.2", "known_error": "On oxides and fluorides with a U it was mostly too low, and came within a quarter of the measured ordering temperature for 7 of 9 in our first test but only 1 of 11 in a second, where it gave 0.1 to 2 times the measured one, and it was far too high for a ferromagnetic iodide."}, "notes": ["The couplings are from the energies of collinear orders, with the relaxed crystal held. 15 runs were made, in cells of up to 28 atoms. The k-meshes have 18 to 36 points.", "The Curie–Weiss temperature is much rougher than an ordering temperature, and can have the wrong sign where couplings compete.", "A coupling's neighbours are the number of such pairs that an atom of its first site has, on average.", "With the same couplings, quantum spins S would have mean-field and Curie–Weiss temperatures (S + 1)/S times as large as these classical ones.", "With a U the couplings and magnons may still be too strong. Classical spins order too low, which can hide that in the temperature.", "The remaining notes are on the crystal's structure and ground state.", "In our tests on five chlorides and bromides, the gap in r²SCAN with a U was up to 1.5 eV too narrow. We have tested no fluoride, whose gap may be several eV too narrow.", "r²SCAN+U can choose the wrong magnetic order, or give one to a crystal that really has none."], "caution": "Some of these results are doubtful; see the notes after them.", "structure": {"cell": {"a": 4.137, "c": 13.717}, "sites": [["Rb", "4e", 0, 0, 0.3539], ["Co", "2a", 0, 0, 0], ["F", "4c", 0, 0.5, 0], ["F", "4e", 0, 0, 0.148]], "relaxed_in": "r²SCAN+U (U = 2.3 eV on Co)", "starting_structure": "a calculated one from the Materials Project"}, "values": {"neel_temperature_K": 50, "mean_field_temperature_K": 120, "curie_weiss_temperature_K": -123, "model_keeps_the_order": true, "magnon_bandwidth_meV": 21, "fastest_magnon_speed_km_per_s": 9.2, "mean_spins_with_what_they_induce_μB": {"Co": 3.0}, "chief_couplings": [{"pair": "Co–Co", "distance_Å": 4.14, "neighbours": 4, "spins": "opposed", "J_meV": -7.86}, {"pair": "Co–Co", "distance_Å": 5.85, "neighbours": 4, "spins": "parallel", "J_meV": -0.09}, {"pair": "Co–Co", "distance_Å": 8.27, "neighbours": 4, "spins": "parallel", "J_meV": -0.02}]}, "measured": ["The measured magnetic order is antiferromagnetic, from the magnetic properties, at low temperature (Breed et al., Physica, 1969).", "The measured Néel temperature is 101 K, from the magnetic properties (Breed et al., Physica, 1969).", "A real order can be non-collinear, or repeat over a longer distance than any of the few arrangements that are calculated."], "ground_state": {"method": "r²SCAN+U", "program": "dft", "energy_above_hull_meV_per_atom": 0, "magnetic_order": "antiferromagnetic"}, "notes_on_the_results": {"notes": ["They are fitted to E = −Σ J e·e over pairs of unit vectors, so a positive J favours parallel spins. There are 6 couplings, out to 8.3 Å, which take in those of longer bonds. Of the couplings, 2 are too small to tell from none, and taken as none. The fit misses the energies by 0.01 meV per spin, where those energies span 31 meV per spin.", "All of one atom's couplings add up to: Co +31.0 meV. In such a sum each counts as positive where it favours this order. In the model, parallel spins lie 31 meV per spin above this order, with the structure held.", "In the model this order is stable against every small turn, so no spiral, canting or other order lies lower.", "In one direction its order has next to no stiffness, since its layers or chains are hardly coupled or since couplings cancel, and a lone layer or chain of such spins never quite orders. So the Monte Carlo's figure is only an estimate: the temperature at which the order spreads across the finite sample that was simulated, or across one of its layers. Whether and where the real crystal orders would depend on its anisotropy and on quantum fluctuations, which are left out.", "The magnons are from linear spin-wave theory without anisotropy. The long waves' speed in the slowest direction couldn't be settled."]}, "run_times": {"this_property": ["r²SCAN+U single point, 7 runs (spin-polarised): from 17 s (14 atoms, 36 k-points) to 44 s (28 atoms, 18 k-points) on 4 vCPUs (AMD EPYC), summing to 3.7 min.", "r²SCAN+U single point, 8 runs (28 atoms, spin-polarised): from 13 s to 21 s (both of those: 24 k-points) on 16 vCPUs (AMD EPYC), summing to 2.1 min.", "UppASD, classical Heisenberg Monte Carlo temperature scan with the model's ground state and spin waves (2 spins and 12 couplings per cell, supercells of some thousands of spins): 62 s on 16 vCPUs (AMD EPYC).", "Together these used 65 vCPU-minutes."]}}